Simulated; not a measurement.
{"series": "Responses to fields and strains: ZrO2 with 2 X on cation sites and 2 Ta on cation sites, in a cell of 32 formula units, as a (001) film at -2% strain", "what_changes": "the element X", "about": "These values are gathered from the members' own records, and the series may have further members that aren't given here. A pair of members is compared in the methods that have both. The methods disagree on it if two put it in opposite orders, each by more than any stated margin, and it's otherwise too close to tell if one is within that margin. Signs are counted likewise. A percentage is null where the mean size is within the margin. Agreement between methods doesn't show that they're right.", "quantities": [{"quantity": "the polar phase's static permittivity normal to the film", "methods_and_checks": ["DFT, for one domain at 0 K, from structures that the learned potential PET-MAD proposed. Each functional has its own relaxations. Against measurements, the static permittivity of stress-free cells in r²SCAN+rVV10 had errors of −31 to +145% (8 values) in HfO2 and its alloys and −11 to +27% (6 values) in ZrO2 and its alloys."], "members": [{"member": "Y", "r²SCAN+rVV10": 26.1, "r²SCAN": 26.8, "PBEsol": 26.8, "LDA": 25.4}, {"member": "La", "r²SCAN+rVV10": 28.8, "r²SCAN": 29.4, "PBEsol": 29.8, "LDA": 29.2}, {"member": "Al", "r²SCAN+rVV10": 26.9, "r²SCAN": 28.8, "PBEsol": 28.2, "LDA": 26.6}], "agreement": {"margin": 0.3, "all methods": {"on_each_member's_sign": {"agree": 3, "disagree": 0}, "on_each_pair's_order": {"agree": 3, "disagree": 0}}, "r²SCAN against r²SCAN+rVV10": {"on_each_member's_sign": {"agree": 3, "disagree": 0}, "on_each_pair's_order": {"agree": 3, "disagree": 0}, "mean_difference": 1.07, "mean_absolute_difference_as_percent_of_the_mean_size": 3.9, "mean_absolute_difference_in_changes_between_members_as_percent_of_their_mean_size": 48.1}, "PBEsol against r²SCAN+rVV10": {"on_each_member's_sign": {"agree": 3, "disagree": 0}, "on_each_pair's_order": {"agree": 3, "disagree": 0}, "mean_difference": 1.0, "mean_absolute_difference_as_percent_of_the_mean_size": 3.7, "mean_absolute_difference_in_changes_between_members_as_percent_of_their_mean_size": 22.2}, "LDA against r²SCAN+rVV10": {"on_each_member's_sign": {"agree": 3, "disagree": 0}, "on_each_pair's_order": {"agree": 3, "disagree": 0}, "mean_difference": -0.2, "mean_absolute_difference_as_percent_of_the_mean_size": 1.7, "mean_absolute_difference_in_changes_between_members_as_percent_of_their_mean_size": 40.7}}}, {"quantity": "the polar phase's e33, in C/m²", "methods_and_checks": ["DFT, for one domain at 0 K, from structures that the learned potential PET-MAD proposed. Each functional has its own relaxations. Signs are for an axis along the polarisation, as counted from the fluorite structure. This quantity wasn't checked against measurements in HfO2 or ZrO2."], "members": [{"member": "Y", "r²SCAN+rVV10": -1.03, "r²SCAN": -0.8, "PBEsol": -0.92, "LDA": -1.22}, {"member": "La", "r²SCAN+rVV10": -1.29, "r²SCAN": -1.0, "PBEsol": -1.14, "LDA": -1.53}, {"member": "Al", "r²SCAN+rVV10": -0.9, "r²SCAN": -0.56, "PBEsol": -1.0, "LDA": -1.27}], "agreement": {"margin": 0.015, "all methods": {"on_each_member's_sign": {"agree": 3, "disagree": 0}, "on_each_pair's_order": {"agree": 2, "disagree": 1}}, "r²SCAN against r²SCAN+rVV10": {"on_each_member's_sign": {"agree": 3, "disagree": 0}, "on_each_pair's_order": {"agree": 3, "disagree": 0}, "mean_difference": 0.287, "mean_absolute_difference_as_percent_of_the_mean_size": 26.7, "mean_absolute_difference_in_changes_between_members_as_percent_of_their_mean_size": 28.2}, "PBEsol against r²SCAN+rVV10": {"on_each_member's_sign": {"agree": 3, "disagree": 0}, "on_each_pair's_order": {"agree": 2, "disagree": 1}, "mean_difference": 0.0533, "mean_absolute_difference_as_percent_of_the_mean_size": 11.2, "mean_absolute_difference_in_changes_between_members_as_percent_of_their_mean_size": 64.1}, "LDA against r²SCAN+rVV10": {"on_each_member's_sign": {"agree": 3, "disagree": 0}, "on_each_pair's_order": {"agree": 2, "disagree": 1}, "mean_difference": -0.267, "mean_absolute_difference_as_percent_of_the_mean_size": 24.8, "mean_absolute_difference_in_changes_between_members_as_percent_of_their_mean_size": 46.2}}}, {"quantity": "the polar phase's d33 with its plane clamped, in pm/V", "methods_and_checks": ["DFT, for one domain at 0 K, from structures that the learned potential PET-MAD proposed. Each functional has its own relaxations. Signs are for an axis along the polarisation, as counted from the fluorite structure. This quantity wasn't checked against measurements in HfO2 or ZrO2."], "members": [{"member": "Y", "r²SCAN+rVV10": -2.61, "r²SCAN": -2.01, "PBEsol": -2.41, "LDA": -3.08}, {"member": "La", "r²SCAN+rVV10": -3.52, "r²SCAN": -2.67, "PBEsol": -3.14, "LDA": -4.12}, {"member": "Al", "r²SCAN+rVV10": -2.32, "r²SCAN": -1.4, "PBEsol": -2.62, "LDA": -3.17}], "agreement": {"margin": 0.05, "all methods": {"on_each_member's_sign": {"agree": 3, "disagree": 0}, "on_each_pair's_order": {"agree": 2, "disagree": 1}}, "r²SCAN against r²SCAN+rVV10": {"on_each_member's_sign": {"agree": 3, "disagree": 0}, "on_each_pair's_order": {"agree": 3, "disagree": 0}, "mean_difference": 0.79, "mean_absolute_difference_as_percent_of_the_mean_size": 28.0, "mean_absolute_difference_in_changes_between_members_as_percent_of_their_mean_size": 26.7}, "PBEsol against r²SCAN+rVV10": {"on_each_member's_sign": {"agree": 3, "disagree": 0}, "on_each_pair's_order": {"agree": 2, "disagree": 1}, "mean_difference": 0.0933, "mean_absolute_difference_as_percent_of_the_mean_size": 10.4, "mean_absolute_difference_in_changes_between_members_as_percent_of_their_mean_size": 56.7}, "LDA against r²SCAN+rVV10": {"on_each_member's_sign": {"agree": 3, "disagree": 0}, "on_each_pair's_order": {"agree": 2, "disagree": 1}, "mean_difference": -0.64, "mean_absolute_difference_as_percent_of_the_mean_size": 22.7, "mean_absolute_difference_in_changes_between_members_as_percent_of_their_mean_size": 31.7}}}, {"quantity": "the tetragonal phase's static permittivity normal to the film, with its fourfold axis along the film's normal", "methods_and_checks": ["DFT, for one domain at 0 K, from structures that the learned potential PET-MAD proposed. Each functional has its own relaxations. Against measurements, the static permittivity of stress-free cells in r²SCAN+rVV10 had errors of −31 to +145% (8 values) in HfO2 and its alloys and −11 to +27% (6 values) in ZrO2 and its alloys."], "members": [{"member": "Y", "r²SCAN+rVV10": 21.1, "r²SCAN": 20.1, "PBEsol": 25.0}, {"member": "La", "r²SCAN+rVV10": 22.8, "r²SCAN": 21.9, "PBEsol": 25.2, "LDA": 31.4}], "agreement": {"margin": 0.2, "all methods": {"on_each_member's_sign": {"agree": 2, "disagree": 0}, "on_each_pair's_order": {"agree": 0, "disagree": 0, "too_close_to_tell": 1}}, "r²SCAN against r²SCAN+rVV10": {"on_each_member's_sign": {"agree": 2, "disagree": 0}, "on_each_pair's_order": {"agree": 1, "disagree": 0}, "mean_difference": -0.95, "mean_absolute_difference_as_percent_of_the_mean_size": 4.3, "mean_absolute_difference_in_changes_between_members_as_percent_of_their_mean_size": 5.9}, "PBEsol against r²SCAN+rVV10": {"on_each_member's_sign": {"agree": 2, "disagree": 0}, "on_each_pair's_order": {"agree": 0, "disagree": 0, "too_close_to_tell": 1}, "mean_difference": 3.15, "mean_absolute_difference_as_percent_of_the_mean_size": 14.4, "mean_absolute_difference_in_changes_between_members_as_percent_of_their_mean_size": 88.2}}}, {"quantity": "the monoclinic phase's static permittivity normal to the film, with its long axis (when stress-free) along the film's normal and its twofold axis in the film's plane", "methods_and_checks": ["DFT, for one domain at 0 K, from structures that the learned potential PET-MAD proposed. Each functional has its own relaxations. Against measurements, the static permittivity of stress-free cells in r²SCAN+rVV10 had errors of −31 to +145% (8 values) in HfO2 and its alloys and −11 to +27% (6 values) in ZrO2 and its alloys."], "members": [{"member": "Y", "r²SCAN+rVV10": 16.1, "r²SCAN": 16.3, "PBEsol": 16.6, "LDA": 15.8}, {"member": "La", "r²SCAN+rVV10": 17.0, "r²SCAN": 17.3, "PBEsol": 17.5, "LDA": 16.6}, {"member": "Al", "r²SCAN+rVV10": 16.3, "r²SCAN": 16.6, "PBEsol": 16.9, "LDA": 16.0}], "agreement": {"margin": 0.2, "all methods": {"on_each_member's_sign": {"agree": 3, "disagree": 0}, "on_each_pair's_order": {"agree": 2, "disagree": 0, "too_close_to_tell": 1}}, "r²SCAN against r²SCAN+rVV10": {"on_each_member's_sign": {"agree": 3, "disagree": 0}, "on_each_pair's_order": {"agree": 2, "disagree": 0, "too_close_to_tell": 1}, "mean_difference": 0.267, "mean_absolute_difference_as_percent_of_the_mean_size": 1.6, "mean_absolute_difference_in_changes_between_members_as_percent_of_their_mean_size": 11.1}, "PBEsol against r²SCAN+rVV10": {"on_each_member's_sign": {"agree": 3, "disagree": 0}, "on_each_pair's_order": {"agree": 2, "disagree": 0, "too_close_to_tell": 1}, "mean_difference": 0.533, "mean_absolute_difference_as_percent_of_the_mean_size": 3.2, "mean_absolute_difference_in_changes_between_members_as_percent_of_their_mean_size": 11.1}, "LDA against r²SCAN+rVV10": {"on_each_member's_sign": {"agree": 3, "disagree": 0}, "on_each_pair's_order": {"agree": 2, "disagree": 0, "too_close_to_tell": 1}, "mean_difference": -0.333, "mean_absolute_difference_as_percent_of_the_mean_size": 2.0, "mean_absolute_difference_in_changes_between_members_as_percent_of_their_mean_size": 11.1}}}]}